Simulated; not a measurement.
{"formula": "Sr2GaGeN", "space_group": "P2_1/m", "property": "point defect", "of": {"defect": "Si on Ga's site"}, "method": {"name": "DD-RSH-CAM supercell at one k-point, with the atoms held where r²SCAN left them after a search in PBEsol, and corrected for its size", "program": "VASP 6.6.1, with our DFT code for the band gap and the permittivities, and pydefect 0.10.1 for the correction", "known_error": "Seventeen donors' levels were 0.19 eV from measured ones on average, but the six deeper than 0.1 eV were 0.4 off and the worst 1.7."}, "notes": ["Charges from +1 to −1 were calculated, in a supercell of 50 atoms whose images lie 10.1 Å apart. There, at one mean-value k-point, away from Γ, VASP relaxed nine defect structures with PBEsol, and then, with r²SCAN, the best at each charge that the defect held. A relaxation stops, often at its first step in the second functional, once it is predicted to gain under 4 meV more in the first or 8 meV in the second, and that gain is counted. One that runs out of steps may have up to 50 meV left. The size correction (after Kumagai and Oba) uses a static permittivity of 15 to 29 by axis.", "Only the nearest neighbours are listed, so longer bonds may be left out.", "A shallow level's depth isn't the hybrid's own, since the model takes its mass and permittivity from the study in r²SCAN."], "caution": "Some of these results are doubtful; see the notes after them.", "values": {"host_band_gap_eV": 0.51, "stable_charges": [1, 0], "transition_levels": [{"charges": "+1/0", "above_valence_band_eV": 0.49, "below_conduction_band_eV": 0.02, "kind": "shallow donor"}]}, "structure": {"cell": {"a": 6.915, "b": 4.065, "c": 8.772, "beta": 108.63}, "sites": [["Sr", "2e", 0.1871, 0.25, 0.3776], ["Sr", "2e", 0.2016, 0.25, 0.9661], ["Ga", "2e", 0.5351, 0.25, 0.7533], ["Ge", "2e", 0.6747, 0.25, 0.2987], ["N", "2e", 0.8224, 0.25, 0.8293]], "relaxed_in": "r²SCAN", "starting_structure": "a calculated one from the Materials Project"}, "ground_state": {"method": "r²SCAN", "program": "our DFT code", "energy_above_hull_meV_per_atom": 0, "magnetic_order": "none"}, "notes_on_the_results": {"notes": ["VASP then ran DD-RSH-CAM on two of the defect's structures and on the perfect cell, with the atoms held. Those are the states that were stable in r²SCAN or might become so, and the hybrid hasn't tested any other charge. The valence-band top is the perfect cell's highest level, moved by r²SCAN's step from its k-point to the true top, and the gap of 0.5 eV is DD-RSH-CAM's by our DFT code. DD-RSH-CAM's share of exact exchange falls from 100% at short range to 9% at long range, which is the inverse of the crystal's electronic permittivity, and is half way between at 0.4 Å.", "As the Fermi level rises through the gap, the defect's charge goes from +1 to 0. (+1/0) is shallow: no deeper state of its electron was found, and a hydrogen-like model with a calculated band mass of 0.74 free-electron masses binds it by roughly 0.024 eV. No negative state was found to be stable in the gap.", "Counting from the valence-band top, the study from r²SCAN's energies, in HSE06's gap of 0.5 eV, has (+1/0) shallow, about 0.024 eV from the conduction-band bottom by a hydrogen-like model.", "At a charge of +1, it has 1 N at 1.68 Å and 2 Ge at 2.38 Å, where Ga had 1 N at 1.88 Å and 2 Ge at 2.45 Å.", "In DD-RSH-CAM some of the charge is in a band at a charge of 0, so that state is left out.", "At a charge of −1 the extra electrons spread widely from each of the search's usual starting structures that settled in PBEsol, whose conduction band lies too low. So three distorted starting structures were relaxed again at a k-point where that band lies 0.33 eV higher. None gave a settled structure with those electrons localised in the gap. A DX centre isn't ruled out.", "These further numbers aren't settled. A state at a charge of 0 isn't counted, since some of the charge is in a band. If it is counted, then by DD-RSH-CAM's own states, at +1 and 0, (+1/0) lies 0.03 eV below the conduction-band bottom. The energy of so spread an electron depends on the cell. At its one k-point, the perfect crystal's lowest empty level lies 0.29 eV above the conduction-band bottom, and the electron gains up to 0.16 eV by exchange with itself.", "The remaining notes are on the crystal's structure and ground state.", "In r²SCAN, a gap as narrow as this crystal's is often half the real one, or less."]}, "run_times": {"this_property": ["Our DFT code, r²SCAN DFPT permittivity and Born charges with their ground state (10 atoms, 96 k-points, 672-point k-mesh for the density and further k-points of its own for the field's response): 3.5 min on 16 vCPUs (AMD EPYC).", "Our DFT code, RPA@r²SCAN dielectric matrix at one q-point with its ground state (10 atoms, 2 k-points, 975 empty bands, 150 eV screening cutoff): 18 s on 16 vCPUs (AMD EPYC).", "Our DFT code, DD-RSH-CAM single point (10 atoms, 72 k-points): 1.8 min on 16 vCPUs (AMD EPYC).", "Our DFT code, DD-RSH-CAM's screened stand-in single point with band energies (10 atoms, 72 k-points, bands at 3 k-points): 2.3 min on 16 vCPUs (AMD EPYC).", "Our DFT code, r²SCAN single point (10 atoms, 36 k-points): 8 s on 4 vCPUs (AMD EPYC).", "Our DFT code, HSE06 single point with band energies (10 atoms, 72 k-points, bands at 3 k-points): 1.8 min on 16 vCPUs (AMD EPYC).", "Our DFT code, r²SCAN single point with band energies (10 atoms, 96 k-points, bands at 4 k-points): 13 s on 4 vCPUs (AMD EPYC).", "Our DFT code, r²SCAN DFPT Γ-point phonons, permittivity and Born charges with their ground state (10 atoms, 96 k-points, 672-point k-mesh for the density and further k-points of its own for the field's response): 3.1 min on 16 vCPUs (AMD EPYC).", "pydefect, finite-size charge corrections, 9 runs: 2 to 3 s each on 4 vCPUs, summing to 20 s.", "Its runs, timed or not, include those on the perfect crystal, and the semilocal search for the defect's structures."]}}